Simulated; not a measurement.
{"formula": "CaGeO3", "space_group": "C2/c", "property": "band gap", "method": {"name": "HSE06, without phonons or spin–orbit coupling, but for the values that name the coupling", "program": "dft"}, "notes": ["Coordinates of k are in the reciprocal axes of the conventional cell."], "values": {"band_gap_eV": 4.95, "gap_type": "indirect", "valence_top_at": "zone-boundary point k = (1, 0, 0)", "conduction_bottom_at": "Γ", "least_direct_gap_eV": 5.07, "least_direct_gap_at": "Γ", "band_gap_with_spin_orbit_eV": 4.96}, "structure": {"cell": {"a": 10.373, "b": 9.636, "c": 5.481, "beta": 102.03}, "sites": [["Ca", "4e", 0, 0.0959, 0.25], ["Ca", "4e", 0, 0.6958, 0.25], ["Ge", "8f", 0.2107, 0.4065, 0.2691], ["O", "8f", 0.1194, 0.0997, 0.6559], ["O", "8f", 0.1278, 0.2629, 0.139], ["O", "8f", 0.1493, 0.457, 0.5432]], "relaxed_in": "r²SCAN", "starting_structure": "a calculated one from the Alexandria database"}, "ground_state": {"method": "r²SCAN", "program": "dft", "energy_above_hull_meV_per_atom": 14, "band_gap_eV": 3.83, "magnetic_order": "none"}, "notes_on_the_results": {"notes": ["The gap with spin–orbit coupling is HSE06's, plus the 0.01 eV that the coupling adds to the gap in r²SCAN on this structure.", "The remaining notes are on the crystal's structure and ground state.", "The crystal lies 14 meV per atom above another structure of this formula, one from the Materials Project in space group I4_1/a."], "on_the_method": {"known_error": "In our tests on crystals other than halides to which it gave 4 to 6 eV, HSE06 missed 14 measured band gaps by 0.4 eV on average, nearly always too narrow, and 28 edges of absorption by as much, either way."}}, "run_times": {"this_property": ["HSE06 single point with band energies (20 atoms, 24 k-points, bands at 3 k-points): 22 s on 16 vCPUs (AMD EPYC).", "r²SCAN+SOC single point with band energies (20 atoms, 40 k-points, with a search for the band edges over many further k-points): 26 s on 16 vCPUs (Intel Xeon).", "Together these used 13 vCPU-minutes.", "Of these, the runs added for a study of the band edges with spin–orbit coupling (methods run: r²SCAN+SOC) used 6.9 vCPU-minutes.", "A calculation may also rest on runs that weren't added for it."]}}